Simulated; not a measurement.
{"formula": "Ag2SiS3", "space_group": "Cc", "property": "phonon spectrum", "method": {"name": "harmonic phonons by finite displacements in r²SCAN", "program": "Our DFT code for the forces and phonopy 4.13 for the interpolation, with our own scripts for the force constants and sums", "known_error": "In our tests of r²SCAN, 11 of 136 crystals with a measured structure had an imaginary mode, and in 7 crystals whose lowest mode was at 20i to 73i cm⁻¹, VASP's lay within 9 cm⁻¹ of it."}, "notes": ["The LO–TO splitting is from Born charges and ε∞ found by perturbation theory in our DFT code with r²SCAN.", "The optical frequencies at Γ are without the shift of the longitudinal modes.", "The zone's boundary is listed only where a wave doubles the cell.", "A negative frequency is an imaginary one.", "Wavevectors q are in the reciprocal axes of the conventional cell. After ≡ comes the shortest equivalent one.", "The remaining notes are on the crystal's structure and ground state.", "r²SCAN puts Cu's and Ag's filled d levels too high, so such a compound's gap is typically 0.6 to 1.1 eV too narrow, and can close."], "caution": "Some of these results are doubtful; see the notes after them.", "values": {"has_imaginary_modes": null, "highest_frequency_cm-1": 608, "optical_frequencies_at_gamma_cm-1": [23, 31, 39, 41, 42, 43, 61, 69, 74, 107, 117, 141, 150, 186, 191, 198, 220, 226, 232, 237, 253, 253, 264, 274, 288, 351, 378, 387, 422, 474, 513, 575, 576], "highest_longitudinal_frequency_at_gamma_cm-1": 608, "frequencies_at_zone_boundary_cm-1": {"q = (1, 0, 0) ≡ (0, 1, 0)": [-5, 14, 25, 27, 34, 41, 45, 47, 49, 65, 75, 92, 126, 129, 145, 154, 183, 197, 199, 210, 216, 233, 245, 249, 256, 258, 273, 284, 353, 376, 387, 419, 500, 518, 572, 599], "q = (1, 0, 1/2) ≡ (0, 1, 1/2)": [13, 13, 32, 32, 40, 40, 53, 53, 62, 62, 81, 81, 131, 131, 158, 158, 196, 196, 204, 204, 225, 225, 240, 240, 252, 252, 274, 274, 364, 364, 411, 411, 508, 508, 580, 580], "q = (1/2, 1/2, 0)": [19, 23, 32, 36, 40, 45, 48, 50, 64, 65, 72, 83, 119, 142, 146, 161, 176, 189, 201, 209, 221, 232, 238, 247, 254, 264, 277, 286, 345, 375, 387, 417, 482, 520, 584, 603], "q = (0, 0, 1/2)": [21, 21, 35, 35, 41, 41, 48, 48, 64, 64, 77, 77, 118, 118, 159, 159, 189, 189, 200, 200, 224, 224, 240, 240, 262, 262, 277, 277, 365, 365, 420, 420, 504, 504, 575, 575], "q = (1/2, 1/2, 1/2)": [26, 29, 32, 34, 36, 42, 46, 53, 59, 69, 70, 76, 144, 150, 155, 160, 187, 191, 200, 204, 220, 223, 231, 243, 252, 257, 277, 279, 362, 364, 407, 411, 505, 507, 585, 592]}, "dispersion_cm-1": {"(ζ, 0, 0)": {"ζ = 0": [0, 0, 0, 23, 31, 39, 41, 42, 43, 61, 71, 74, 112, 125, 141, 150, 186, 191, 198, 220, 226, 232, 237, 253, 254, 264, 275, 288, 351, 378, 387, 422, 474, 514, 575, 608], "ζ = 1/2*": [16, 27, 28, 36, 39, 41, 47, 51, 60, 64, 74, 85, 119, 144, 147, 162, 175, 189, 202, 212, 215, 232, 240, 248, 252, 264, 278, 286, 346, 375, 388, 417, 482, 519, 583, 603], "ζ = 1": [-5, 14, 25, 27, 34, 41, 45, 47, 49, 65, 75, 92, 126, 129, 145, 154, 183, 197, 199, 210, 216, 233, 245, 249, 256, 258, 273, 284, 353, 376, 387, 419, 500, 518, 572, 599]}, "(0, ζ, 0)": {"ζ = 0": [0, 0, 0, 23, 32, 39, 41, 42, 43, 61, 69, 74, 107, 117, 148, 150, 186, 191, 198, 220, 226, 232, 237, 253, 253, 270, 274, 289, 351, 379, 387, 423, 499, 513, 576, 584], "ζ = 1/2*": [16, 20, 23, 25, 38, 41, 42, 47, 53, 64, 71, 72, 114, 122, 146, 152, 185, 196, 198, 214, 220, 233, 244, 250, 254, 264, 274, 286, 352, 377, 387, 421, 499, 516, 573, 592], "ζ = 1": [-5, 14, 25, 27, 34, 41, 45, 47, 49, 65, 75, 92, 126, 129, 145, 154, 183, 197, 199, 210, 216, 233, 245, 249, 256, 258, 273, 284, 353, 376, 387, 419, 500, 518, 572, 599]}, "(0, 0, ζ)": {"ζ = 0": [0, 0, 0, 23, 31, 39, 41, 42, 43, 61, 69, 74, 107, 120, 141, 150, 186, 191, 199, 221, 226, 236, 237, 253, 257, 264, 276, 288, 352, 378, 422, 422, 474, 518, 575, 576], "ζ = 1/4*": [15, 22, 28, 34, 37, 40, 42, 45, 55, 61, 72, 75, 109, 132, 136, 150, 189, 195, 195, 214, 220, 235, 235, 252, 260, 265, 276, 280, 356, 373, 421, 421, 486, 515, 575, 576], "ζ = 1/2": [21, 21, 35, 35, 41, 41, 48, 48, 64, 64, 77, 77, 118, 118, 159, 159, 189, 189, 200, 200, 224, 224, 240, 240, 262, 262, 277, 277, 365, 365, 420, 420, 504, 504, 575, 575]}}, "density_of_states": {"bin_width_cm-1": 40, "percent_of_modes": [14, 19, 2, 9, 9, 11, 13, 1, 2, 5, 4, 0, 5, 0, 5, 0], "percent_imaginary": "<0.1"}, "mean_frequency_cm-1": null, "zero_point_energy_meV_per_atom": null, "vibrational_entropy_J_per_K_mol_atoms": null, "isochoric_heat_capacity_J_per_K_mol_atoms": null}, "structure": {"cell": {"a": 6.601, "b": 12.344, "c": 6.428, "beta": 103.86}, "sites": [["Ag", "4a", 0, 0.0999, 0], ["Ag", "4a", 0.0319, 0.2621, 0.5146], ["Si", "4a", 0.4778, 0.0792, 0.4841], ["S", "4a", 0.1036, 0.4399, 0.3373], ["S", "4a", 0.1292, 0.282, 0.9156], ["S", "4a", 0.1543, 0.0806, 0.4098]], "relaxed_in": "r²SCAN", "starting_structure": "a calculated one from the Open Quantum Materials Database"}, "ground_state": {"method": "r²SCAN", "program": "our DFT code", "energy_above_hull_meV_per_atom": 14, "magnetic_order": "none"}, "notes_on_the_results": {"notes": ["The force constants are from frozen waves at 6 distinct wavevectors, on a superlattice that is at least 12 Å across. One more wave was calculated, where the interpolation was imaginary.", "It isn't settled whether any mode is imaginary. The lowest calculated mode is 5i cm⁻¹ at the zone-boundary point q = (1, 0, 0) ≡ (0, 1, 0). That mode's stiffness is within the calculation's noise of zero. It has 86% of its kinetic energy on Ag and 14% on S. Ag moves furthest.", "The sums over the modes don't count as values, since they need every mode to be real, which is in doubt. With every imaginary mode taken as a real one of the same size, the sums over the zone give a mean frequency of 212 cm⁻¹, a zero-point energy of 39.5 meV per atom, and at 298 K an entropy of 35.5 and a heat capacity of 22.1 J/(K·mol of atoms). The lowest gap in the spectrum runs from 92 to 107 cm⁻¹.", "The dispersion's lines are in the reciprocal axes of the conventional cell, and run from Γ up to the wave that doubles the primitive cell. A point with * is interpolated, which is least sure for the lowest branches, and can make a real mode imaginary. At ζ = 0 the longitudinal modes have their shift for that direction. Here the interpolation may well make the lowest modes too soft.", "The remaining notes are on the crystal's structure and ground state.", "Started from a learned potential's guess instead, DFT relaxes the crystal into another form, with space group Cc and 20.89 Å³ per atom, which is 10 meV per atom lower.", "Another structure of this formula, one from the Materials Project in space group P2_1/c, lies 11 meV per atom below the crystal."]}, "run_times": {"this_property": ["Our DFT code, r²SCAN single point (12 atoms, 128 k-points): 31 s on 4 vCPUs (AMD EPYC).", "Our DFT code, r²SCAN single point, 181 runs: from 6 s (12 atoms, 128 k-points) to 2.6 min (96 atoms, 15 k-points) on 16 vCPUs, summing to 92 min.", "Our DFT code, r²SCAN DFPT permittivity and Born charges with their ground state (12 atoms, 80 k-points, further k-points of its own for the field's response): 59 s on 16 vCPUs (AMD EPYC).", "phonopy, phonon spectrum and thermal properties from given force constants (12 atoms): 5 s on 4 vCPUs (AMD EPYC).", "phonopy, phonon density of states from given force constants (12 atoms): 3 s on 4 vCPUs (AMD EPYC).", "phonopy, phonon dispersion from given force constants (12 atoms): 1 s on 4 vCPUs (AMD EPYC).", "Together these used 25 vCPU-hours."]}}